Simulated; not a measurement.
{"formula": "Ba3SiO3(PO4)(OH)", "space_group": "C2", "property": "Bader charges", "method": {"name": "r²SCAN, with Bader's analysis of the density", "program": "our DFT code", "known_error": "In our tests on over 100 crystals, our DFT code's and VASP's mean charges of an element differed by 0.01 e in the median, and by about 0.3 e at most, in perchlorates, where our DFT code's match a calculation with all the electrons."}, "notes": ["Sites are numbered by element in the order of the structure's list, and are given only where an element's atoms differ by 0.05 e or more.", "A Bader charge is not an oxidation state: in a salt it's usually smaller, and in an alloy it also counts how the atoms share the space.", "Our own script averages the atoms' charges, and gives any maximum of the density on a bond between two like atoms of a non-metal or metalloid to those atoms.", "The remaining notes are on the crystal's structure and ground state.", "The gap in r²SCAN is typically 20 to 30% too narrow, by our tests."], "values": {"mean_charges_e": {"Ba": 1.65, "H": 0.59, "Si": 3.29, "P": 3.85, "O": -1.58}, "charges_of_unlike_sites_e": {"O1": -1.48, "O2": -1.57, "O3": -1.59, "O4": -1.62, "O5": -1.58, "O6": -1.59, "O7": -1.62, "O8": -1.62}, "mean_basin_volumes_Å3": {"Ba": 22.9, "H": 1.4, "Si": 2.9, "P": 2.8, "O": 15.3}}, "structure": {"cell": {"a": 14.517, "b": 5.706, "c": 9.822, "beta": 102.88}, "sites": [["Ba", "2a", 0, 0, 0], ["Ba", "2b", 0, 0.4902, 0.5], ["Ba", "4c", 0.1898, 0.502, 0.8965], ["Ba", "4c", 0.1954, 0.9849, 0.4019], ["H", "4c", 0.0039, 0.1877, 0.2702], ["Si", "4c", 0.1234, 0.0029, 0.7106], ["P", "4c", 0.1115, 0.4811, 0.2072], ["O", "4c", 0.0021, 0.0384, 0.681], ["O", "4c", 0.0023, 0.4497, 0.1803], ["O", "4c", 0.137, 0.707, 0.1384], ["O", "4c", 0.1427, 0.7657, 0.6328], ["O", "4c", 0.1498, 0.491, 0.3671], ["O", "4c", 0.1514, 0.2629, 0.1468], ["O", "4c", 0.1561, 0.9929, 0.8793], ["O", "4c", 0.1583, 0.236, 0.6432]], "relaxed_in": "r²SCAN", "starting_structure": "a calculated one from the Open Quantum Materials Database"}, "ground_state": {"method": "r²SCAN", "program": "our DFT code", "energy_above_hull_meV_per_atom": 3, "magnetic_order": "none"}, "run_times": {"this_property": ["Our DFT code, r²SCAN single point with Bader charges (28 atoms, 108 k-points): 25 s on 16 vCPUs (Intel Xeon)."]}}